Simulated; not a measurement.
{"formula": "CeOs4B4", "space_group": "P4_2/n", "property": "surface energy and work function", "of": {"face": "(1 1 0)", "terminations": ["Ce, with B at 0.63 Å beneath it as cut", "B, with Os at 0.69 Å beneath it as cut"]}, "method": {"name": "r²SCAN on a slab", "program": "dft", "known_error": "In our r²SCAN tests on four faces of Fe and Ni, work functions were 0.25 to 1.0 eV too low, and Fe's mean surface energy matched measurement; other magnets' are untested."}, "notes": ["The slab was started in the crystal's magnetic order, and no other was tried at the face.", "Its f electrons can settle in other orbitals than the crystal's, which isn't checked directly. In our tests that moved a metal's surface energy by about 0.1 J/m², and made an oxide's far too high.", "The surface stress is rough: in our test on one face of a metal, it went from 0.8 to 1.9 N/m with the mesh and the thickness.", "The moments are sizes, for each element's outermost atoms, however deep those lie. Each is within a sphere whose radius is about 0.4 of its atom's shortest bond, so a change in that bond at the face changes the value by that alone.", "The cut breaks 18.7 Ce–B (2.91 to 3.06 Å), 18.7 Ce–Os (3.18 to 3.21 Å), 9.4 Os–B (2.15 Å), 4.7 B–B (1.78 Å) and 4.7 Os–Os (2.89 Å) bonds per nm², besides 9.4 Ce–B (3.46 Å) contacts, for the two new faces together.", "The slab's two sides differ, so its energy and stress are their means, and any pair of numbers is in the order of the terminations.", "The slab is bare and stoichiometric. A learned potential (PET-OMat) chose its cut and starting positions, from which r²SCAN relaxed it, with its middle held. A reconstruction may have been missed, and no other thickness was tried.", "The values leave out spin–orbit coupling.", "The remaining notes are on the crystal's structure and ground state.", "r²SCAN leaves the 4f electron of trivalent Ce at the Fermi level, which can make an insulator a metal. A partly filled 4f shell has several states in r²SCAN, and a calculation can end in one that is up to 0.1 eV per atom above the lowest.", "In our tests on intermetallic compounds and pnictides of trivalent Ce, HSE06 closed so narrow a gap in about half, and widened it in most others. So the gap in r²SCAN can be too wide as well as too narrow, and the crystal may be a metal.", "r²SCAN can choose the wrong magnetic order, or give one to a crystal that really has none."], "caution": "Some of these results are doubtful; see the notes after them.", "values": {"mean_surface_energy_J_per_m2": 2.45, "work_function_eV": [1.96, 5.19], "mean_tensile_surface_stress_averaged_over_directions_N_per_m": -0.6, "outer_atoms_move_out_from_slab_middle_A": [{"Ce": -0.19}, {"B": -0.35}], "moment_within_spheres_of_topmost_atoms_μB": [{"Ce": 0.96}, {"Ce": 0.51}], "their_moment_within_spheres_in_the_crystal_μB": [{"Ce": 0.48}, {"Ce": 0.48}]}, "structure": {"origin_choice": 2, "cell": {"a": 7.551, "c": 3.998}, "sites": [["Ce", "2a", 0.25, 0.25, 0.25], ["Os", "8g", 0.1056, 0.6418, 0.1397], ["B", "8g", 0.0313, 0.9131, 0.1392]], "relaxed_in": "r²SCAN", "starting_structure": "a calculated one from the Materials Project", "slab": {"atoms": 72, "thickness_A": 10.7, "surface_cell": {"a": 8.0, "b": 10.68, "gamma": 90.0}}}, "ground_state": {"method": "r²SCAN", "program": "dft", "energy_above_hull_meV_per_atom": 0, "magnetic_order": "antiferromagnetic"}, "notes_on_the_results": {"notes": ["Those differ slightly, which adds to the error of any difference between the runs, and can by itself fail a check.", "Another cut of this face gives 2.41 J/m².", "The remaining notes are on the crystal's structure and ground state.", "DFT often gives a metal weak moments that the real one lacks, so this one's may not be real."]}, "run_times": {"this_property": ["The learned potential PET-OMat, first guess at the structure, which DFT may not use (36 atoms): 11 s on 4 vCPUs (Intel Xeon).", "The learned potential PET-OMat, screening and relaxations of candidate slabs, 5 runs: from 14 s (at most 96 atoms) to 2.5 min (at most 143 atoms, 2 faces) on 16 vCPUs (AMD EPYC), summing to 7.8 min.", "r²SCAN relaxation in a fixed cell, with its SCF unconverged (72 atoms, 20 k-points, spin-polarised, cell with vacuum, 3 steps): 1.7 h on 16 vCPUs (AMD EPYC).", "r²SCAN relaxation in a fixed cell (72 atoms, 20 k-points, spin-polarised, cell with vacuum, 6 steps): 3.5 h on 32 vCPUs (Intel Xeon).", "r²SCAN relaxation in a fixed cell (72 atoms, 20 k-points, spin-polarised, cell with vacuum, 7 steps): 3.4 min on one H100 GPU.", "r²SCAN single point, with its SCF unconverged (72 atoms, 42 k-points, spin-polarised, cell with vacuum): 2.5 h on 16 vCPUs (AMD EPYC).", "r²SCAN single point, with its SCF unconverged (72 atoms, 42 k-points, spin-polarised, cell with vacuum): 32 min on 32 vCPUs (AMD EPYC).", "r²SCAN single point, 2 runs (spin-polarised): 5.2 min (36 atoms, 546 k-points) and 2.1 h (72 atoms, 42 k-points, cell with vacuum) on 32 vCPUs.", "r²SCAN single point (72 atoms, 42 k-points, spin-polarised, cell with vacuum): 46 min on one H100 GPU.", "r²SCAN relaxation in a fixed cell, 3 runs (spin-polarised, cell with vacuum): from 3.9 min (72 atoms, 25 k-points, 7 steps) to 22 min (72 atoms, 25 k-points, 8 steps) on 16 vCPUs (AMD EPYC), summing to 32 min.", "r²SCAN single point, 4 runs (spin-polarised): from 2.6 min (36 atoms, 441 k-points) to 10 min (72 atoms, 49 k-points, cell with vacuum) on 16 vCPUs (AMD EPYC), summing to 22 min.", "r²SCAN single point (36 atoms, 612 k-points, spin-polarised): 6.1 min on 32 vCPUs (AMD EPYC).", "Together these used 288 vCPU-hours and 49 min of an H100.", "These runs were for 5 cuts of its faces together."]}}